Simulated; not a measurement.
{"formula": "CaFePdAs2", "space_group": "I-4m2", "property": "relaxed structure and formation energy", "method": {"name": "r²SCAN", "program": "dft", "known_error": "On magnetic metals in our tests, it missed measured formation enthalpies by 0.08 eV per atom and volumes by 2% on average. Its competing phases and elements may have used any of our builds. Put on one zero, their energies agreed within 0.13 meV per atom in nine of ten, but about one magnetic run in fifty ended in another state."}, "notes": ["A learned potential took the relaxation's first steps, and DFT finished it. No distortion of lower symmetry was looked for, except any that an order of spins or orbitals brings, so the crystal may be unstable against one.", "The hull is built from a list of measured and predicted phases of these elements, in the same method. Most of those were relaxed by a learned potential and then loosely by DFT, which in a few left the potential's cell as it was.", "In our tests the cohesive energies of 22 transition metals missed by 0.4 eV per atom on average, and a compound carries its elements' errors in proportion.", "The states at the Fermi level are averaged over about 0.1 eV.", "Our list of phases has no other structure of this formula, so none was compared.", "r²SCAN puts the magnetic metals Cr, Fe and Co too low in energy beside many of their compounds, so one that has been made can seem unstable, most of all where that element is among its competing phases. In our tests, the formation energies of CoSb, Co₂P, Zr₂Co, HfCo₂, FeGe, FeSi and Cr₃Si lay about 0.1 to 0.2 eV per atom above measured ones, but those of Pt's alloys with Cr or Fe (CrPt₃, FePt, FePt₃ and Fe₃Pt) lay about as far below.", "r²SCAN can give a metal moments that are too large, or that the real one lacks, and can choose the wrong order."], "structure": {"cell": {"a": 4.161, "c": 10.712}, "sites": [["Ca", "2a", 0, 0, 0], ["Fe", "2c", 0, 0.5, 0.25], ["Pd", "2d", 0, 0.5, 0.75], ["As", "4e", 0, 0, 0.3735]], "relaxed_in": "r²SCAN", "before_relaxation": {"source": "a calculated one from the Open Quantum Materials Database", "space_group": "I-4m2", "cell": {"a": 4.199, "c": 10.408}, "sites": [["Ca", "2a", 0, 0, 0], ["Fe", "2c", 0, 0.5, 0.25], ["Pd", "2d", 0, 0.5, 0.75], ["As", "4e", 0, 0, 0.3748]]}}, "values": {"formation_energy_eV_per_atom": -0.649, "energy_above_hull_meV_per_atom": 54, "cohesive_energy_eV_per_atom": 3.97, "band_gap_eV": 0.0, "states_at_fermi_level_per_eV_per_atom": 0.34, "unenhanced_sommerfeld_coefficient_mJ_per_K2_per_mol_of_atoms": 0.79, "density_g_per_cm3": 6.31, "volume_Å3_per_atom": 18.54, "magnetic_order": "antiferromagnetic", "kind_of_order_is_decided_in_this_method": true, "net_moment_μB_per_formula_unit": 0.0, "dimensions_of_bonding": 3, "is_polar": false, "nearest_neighbours_Å": {"Fe–As": 2.47, "Pd–As": 2.47, "Ca–As": 3.24}, "neighbours": {"Ca": "8 As at 3.24 Å", "Fe": "4 As at 2.47 Å and 4 Pd at 2.94 Å [FeAs₄ tetrahedron, angles 107 to 115°]", "Pd": "4 As at 2.47 Å and 4 Fe at 2.94 Å [PdAs₄ tetrahedron, angles 107 to 115°]", "As": "2 Fe at 2.47 Å, 2 Pd at 2.47 Å, 1 As at 2.71 Å and 4 Ca at 3.24 Å"}, "shortest_distances_of_other_pairs_Å": {"Ca–Fe": 3.39, "Ca–Pd": 3.39}, "lowest_mixture_of_other_formulas": [{"formula": "CaFeAs2", "space_group": "P2_1/m", "share_of_atoms": 0.516, "formation_energy_eV_per_atom": -0.736, "structure_is_from": "our own calculations"}, {"formula": "CaPd3As2", "space_group": "C2/m", "share_of_atoms": 0.38, "formation_energy_eV_per_atom": -0.775, "structure_is_from": "Alexandria"}, {"formula": "Fe14As", "space_group": "P-1", "share_of_atoms": 0.076, "formation_energy_eV_per_atom": -0.029, "structure_is_from": "our own calculations"}, {"formula": "Ca3Pd4As4", "space_group": "Pmmm", "share_of_atoms": 0.028, "formation_energy_eV_per_atom": -0.964, "structure_is_by_analogy": true}], "energy_above_that_mixture_meV_per_atom": 54}, "notes_on_the_results": {"notes": ["Through its 8 As, Ca shares faces with 4 Ca, edges with 4 Ca, 4 Fe and 4 Pd, and corners with 8 Fe and 8 Pd. Through its 4 As, Fe shares edges with 4 Ca and 4 Pd, and corners with 8 Ca and 4 Fe (Fe–As–Fe 115°). Through its 4 As, Pd shares edges with 4 Ca and 4 Fe, and corners with 8 Ca and 4 Pd (Pd–As–Pd 115°).", "The formation energy is relative to fcc Ca, ferromagnetic bcc Fe, fcc Pd (ferromagnetic in r²SCAN, unlike the real metal; the moments lower that metal by about 10 meV per Pd atom) and black As (not its usual form)."]}, "run_times": {"relaxation_and_ground_state": ["The learned potential PET-OMat, first guess at the structure, which DFT may not use (5 atoms): 7 s on 4 vCPUs (AMD EPYC).", "r²SCAN single point, 7 runs: from 15 s (5 atoms, 512 k-points, light settings) to 77 s (5 atoms, 972 k-points, spin-polarised) on 4 vCPUs (Intel Xeon), summing to 4.4 min.", "r²SCAN single point, 3 runs (10 atoms, spin-polarised): from 17 s (560 k-points) to 32 s (288 k-points, light settings) on 16 vCPUs (AMD EPYC), summing to 66 s.", "r²SCAN relaxation (5 atoms, 400 k-points, spin-polarised, 5 steps): 53 s on 4 vCPUs (Intel Xeon).", "r²SCAN relaxation (10 atoms, 200 k-points, spin-polarised, 6 steps): 31 s on 16 vCPUs (Intel Xeon).", "r²SCAN single point with band energies (10 atoms, 560 k-points, bands at 207 k-points, spin-polarised): 30 s on 16 vCPUs (AMD EPYC).", "Together these used 55 vCPU-minutes."]}}